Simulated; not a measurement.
{"formula": "LaPtAgAl2", "space_group": "P4/nmm", "property": "phonon-limited electrical resistivity", "method": {"name": "Harmonic phonons and their coupling to the electrons by linear response in r²SCAN, without spin–orbit coupling, and then the Boltzmann equation, whose result our own script scales to the converged plasma energy", "program": "dft", "known_error": "In our tests it gave 0.35 to 1.6 times the measured resistivities of 37 compounds, and typically 0.85 times."}, "notes": ["The mesh of phonons stands for a supercell 12 Å wide. The electrons' smearing of 0.4 eV, with which the phonons were calculated, can hide a weak charge-density wave. For the sums over the Fermi surface, the phonons and their coupling were interpolated onto a much denser mesh.", "The resistivity that is given without an axis is the inverse of the conductivity's mean over directions, the mean free path is a mean too, and the plasma energy a root mean square.", "Spin–orbit coupling is left out, which may matter with Pt.", "In our tests on 20 superconductors, λ in r²SCAN was typically 1.5 times the value inferred from experiment."], "caution": "Some of these results are doubtful; see the notes after them.", "values": {"resistivity_300K_microohm_cm": 35, "resistivity_by_axis_300K_microohm_cm": {"a": 28, "c": 79}, "resistivity_rise_300K_percent_per_K": 0.35, "resistivity_77K_microohm_cm": 6.8, "resistivity_of_8nm_wire_along_best_of_three_axes_300K_microohm_cm": 38, "current_weighted_mean_free_path_300K_nm": 4.2, "drude_lifetime_300K_fs": 7.0, "electronic_thermal_conductivity_by_wiedemann_franz_300K_W_per_m_K": 21, "plasma_energy_eV": 4.5, "plasma_energy_by_axis_eV": {"a": 5.1, "c": 2.9}, "root_mean_square_fermi_speed_1e6_m_per_s": 0.52, "states_of_both_spins_at_fermi_level_per_eV_per_atom": 0.58, "electron_phonon_coupling_lambda": 0.57, "transport_electron_phonon_coupling": 0.6, "phonon_energy_below_which_half_of_the_transport_coupling_lies_meV": 10, "phonon_energy_below_which_half_of_the_resistivity_at_77K_lies_meV": 9.0}, "structure": {"origin_choice": 2, "cell": {"a": 4.391, "c": 10.593}, "sites": [["La", "2c", 0.25, 0.25, 0.2602], ["Pt", "2c", 0.25, 0.25, 0.6248], ["Ag", "2a", 0.75, 0.25, 0], ["Al", "2b", 0.75, 0.25, 0.5], ["Al", "2c", 0.25, 0.25, 0.8585]], "relaxed_in": "r²SCAN", "starting_structure": "a guess, made by putting other elements into another crystal's structure, and relaxing or resizing it with learned potentials"}, "ground_state": {"method": "r²SCAN", "program": "dft", "energy_above_hull_meV_per_atom": 3, "magnetic_order": "none"}, "notes_on_the_results": {"notes": ["The density of states is averaged over much less than 0.1 eV, and a mean over that range differs from it.", "In μΩ cm, the resistivity is 1207 times the transport coupling, λ_tr, over the square of the plasma energy in eV, times 0.97 for how fully 300 K excites the phonons, and times 1.00 for the rest: the current favours the states that scatter least, and the bands change within kT of the Fermi level. The rise with temperature and the value at 77 K are by Ziman's formula, which at 77 K lay 10 to 80% above the full Boltzmann equation in our tests.", "The wire is a square one along a, the best of three directions at right angles, whose walls scatter every electron diffusely. Wires in other directions may differ: in our two tests on cubic metals, they gave up to 7% more in NiAl, and about twice as much in ReO₃.", "The mean free path isn't scaled to the converged plasma energy, and its convergence with the mesh for the Fermi surface wasn't checked. With an eighth of the points on the mesh for the Fermi surface, the resistivity comes out within 1%, and the wire's differs by under 1%. The full mesh's density of states is within 3% of the converged one. The phonons' own mesh wasn't refined. At q = (0, 0, 0.5), q = (0.5, 0, 0.5) and q = (0.5, 0.5, 0.5) in the reciprocal axes of the cell that is given, where a distortion would double the primitive cell, the phonons are merely interpolated, so an instability there could be missed."]}, "run_times": {"this_property": ["r²SCAN single point, 2 runs (10 atoms): 5 s (64 k-points) and 22 s (432 k-points) on 4 vCPUs (Intel Xeon).", "r²SCAN relaxation (10 atoms, 196 k-points, 4 steps): 14 s on 16 vCPUs (Intel Xeon).", "r²SCAN DFPT electron–phonon coupling with its ground state, Boltzmann resistivity and Eliashberg equations (10 atoms, 216 k-points, 8-point q-mesh, 4,096-point fine k- and q-mesh): 29 min on 60 vCPUs (Intel Xeon).", "Together these used 29 vCPU-hours."]}}